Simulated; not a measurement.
{"formula": "K3Ac3ZrS8", "space_group": "R-3m", "property": "spin–orbit splittings at the band edges", "method": {"name": "r²SCAN with spin–orbit coupling", "program": "dft", "known_error": "In our tests on 11 semiconductors with no atom heavier than tellurium, r²SCAN's split-off energies were typically 5% under the measured ones (in Carrier and Wei, arXiv:cond-mat/0403409), while its gaps are usually too narrow, and its spin splittings have had only one test against measurement (Sakano et al., arXiv:1205.3005)."}, "notes": ["The bands, and so the gap, were made self-consistent with spin–orbit coupling, with no atom moved.", "The crystal has an inversion, which with time reversal keeps every level twofold, so no band's spins are split.", "The remaining notes are on the crystal's structure and ground state.", "The gap in r²SCAN+rVV10 is typically 20 to 30% too narrow, by our tests."], "structure": {"cell": {"a": 8.538, "c": 22.041}, "sites": [["K", "9d", 0.5, 0, 0.5], ["Ac", "9e", 0.5, 0, 0], ["Zr", "3a", 0, 0, 0], ["S", "6c", 0, 0, 0.2595], ["S", "18h", 0.1476, 0.8524, 0.0661]], "relaxed_in": "r²SCAN+rVV10", "starting_structure": "a calculated one from the Alexandria database"}, "values": {"r²SCAN_gap_without_the_coupling_eV": 2.56, "r²SCAN_gap_with_the_coupling_eV": 2.51, "valence_top_at": "Γ", "conduction_bottom_at": "Γ", "valence_spin_splitting_meV": 0, "valence_spin_splitting_coefficient_α_eV_Å": 0, "conduction_spin_splitting_meV": 0, "conduction_spin_splitting_coefficient_α_eV_Å": 0}, "ground_state": {"method": "r²SCAN+rVV10", "program": "dft", "energy_above_hull_meV_per_atom": 53, "magnetic_order": "none"}, "notes_on_the_results": {"notes": ["Without the coupling, neither edge is a threefold level that lies clear of the other bands, so no split-off energy is given."]}, "run_times": {"this_property": ["r²SCAN single point, 2 runs (15 atoms): 15 s (25 k-points) and 52 s (108 k-points) on 4 vCPUs (Intel Xeon).", "r²SCAN single point with band energies (15 atoms, 25 k-points, bands at 35 k-points): 18 s on 16 vCPUs (Intel Xeon).", "r²SCAN single point with band energies (15 atoms, 25 k-points, bands at 3 k-points): 20 s on 4 vCPUs (Intel Xeon).", "r²SCAN+SOC single point with band energies (15 atoms, 25 k-points, with a search for the band edges over many further k-points): 3.2 min on 16 vCPUs (Intel Xeon).", "Together these used 62 vCPU-minutes."]}}